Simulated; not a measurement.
{"formula": "K3VO(CO3)(O2)2", "space_group": "Cm", "property": "Raman spectrum", "method": {"name": "harmonic modes at Γ, from force constants, Born charges and Raman tensors by perturbation theory in r²SCAN, with Placzek's formula for a powder's areas at 532 nm and 300 K, off resonance", "program": "The DFT code, with our own scripts for the modes, their symmetries and their areas", "known_error": "In our tests on 40 insulators, half of 110 measured Raman lines were met within 1.4%, and nine in ten within 7%; the line of largest area was the one that is measured strongest in 8 of 10 crystals (whose spectra we took from memory), and no efficiency was set against a measured one."}, "notes": ["Strongest means of largest area. Widths aren't calculated, and a narrow line may stand taller.", "Only a few kinds of bond are examined in naming a mode's motion, so it may also stretch others.", "Stability away from Γ wasn't calculated.", "The remaining notes are on the crystal's structure and ground state.", "In a chromate or an alkali metal's vanadate, the gap in r²SCAN can be too wide, as four were by 15 to 23% in our tests."], "caution": "Some of these results are doubtful; see the notes after them.", "structure": {"cell": {"a": 8.876, "b": 9.232, "c": 5.583, "beta": 122.79}, "sites": [["K", "2a", 0, 0, 0], ["K", "4b", 0.0341, 0.2831, 0.5446], ["V", "2a", 0.4019, 0, 0.9065], ["C", "2a", 0.7416, 0, 0.2595], ["O", "2a", 0.2971, 0, 0.5618], ["O", "2a", 0.6432, 0, 0.3637], ["O", "2a", 0.6518, 0, 0.9786], ["O", "2a", 0.9099, 0, 0.4076], ["O", "4b", 0.2888, 0.1395, -0.0028], ["O", "4b", 0.4258, 0.2073, 0.9705]], "relaxed_in": "r²SCAN", "starting_structure": "a measured one from the Crystallography Open Database"}, "values": {"lines_allowed_by_symmetry": 36, "strongest_line_cm-1": 497, "strongest_line_percent_of_area": 15, "strongest_line_efficiency_1e-9_per_cm_per_sr": 50, "total_efficiency_1e-9_per_cm_per_sr": 350, "lines": [{"frequency_cm-1": 70, "symmetry": "A″", "area_percent_of_strongest": 37, "kinetic_energy_and_motion": "O 57%, K 37%"}, {"frequency_cm-1": 78, "symmetry": "A′", "area_percent_of_strongest": 9, "kinetic_energy_and_motion": "K 50%, O 40%"}, {"frequency_cm-1": 99, "symmetry": "A″", "area_percent_of_strongest": 20, "kinetic_energy_and_motion": "K 56%, O 40%"}, {"frequency_cm-1": 100, "symmetry": "A′", "area_percent_of_strongest": 16, "kinetic_energy_and_motion": "K 80%, O 15%"}, {"frequency_cm-1": 108, "symmetry": "A′", "area_percent_of_strongest": 11, "kinetic_energy_and_motion": "K 75%, O 22%"}, {"frequency_cm-1": 118, "symmetry": "A″", "area_percent_of_strongest": 11, "kinetic_energy_and_motion": "O 59%, K 39%"}, {"frequency_cm-1": 136, "symmetry": "A″", "area_percent_of_strongest": 4, "kinetic_energy_and_motion": "K 83%"}, {"frequency_cm-1": 137, "symmetry": "A′", "area_percent_of_strongest": 7, "kinetic_energy_and_motion": "K 87%"}, {"frequency_cm-1": 146, "symmetry": "A″", "area_percent_of_strongest": 22, "kinetic_energy_and_motion": "O 57%, K 42%"}, {"frequency_cm-1": 156, "symmetry": "A′", "area_percent_of_strongest": 4, "kinetic_energy_and_motion": "K 50%, O 42%"}, {"frequency_cm-1": 161, "symmetry": "A′", "area_percent_of_strongest": 7, "kinetic_energy_and_motion": "O 48%, K 46%"}, {"frequency_cm-1": 166, "symmetry": "A″", "area_percent_of_strongest": 54, "kinetic_energy_and_motion": "O 56%, K 38%"}, {"frequency_cm-1": 182, "symmetry": "A″", "area_percent_of_strongest": 4, "kinetic_energy_and_motion": "K 60%, O 34%"}, {"frequency_cm-1": 191, "symmetry": "A′", "area_percent_of_strongest": 9, "kinetic_energy_and_motion": "O 70%, V 22%"}, {"frequency_cm-1": 217, "symmetry": "A′", "area_percent_of_strongest": 9, "kinetic_energy_and_motion": "O 72%, K 24%"}, {"frequency_cm-1": 228, "symmetry": "A″", "area_percent_of_strongest": 5, "kinetic_energy_and_motion": "O 96%; turns CO₃ groups"}, {"frequency_cm-1": 263, "symmetry": "A′", "area_percent_of_strongest": 10, "kinetic_energy_and_motion": "O 91%"}, {"frequency_cm-1": 297, "symmetry": "A″", "area_percent_of_strongest": 15, "kinetic_energy_and_motion": "O 99%"}, {"frequency_cm-1": 304, "symmetry": "A′", "area_percent_of_strongest": 13, "kinetic_energy_and_motion": "O 81%, V 18%"}, {"frequency_cm-1": 306, "symmetry": "A″", "area_percent_of_strongest": 1, "kinetic_energy_and_motion": "O 87%"}, {"frequency_cm-1": 332, "symmetry": "A′", "area_percent_of_strongest": 21, "kinetic_energy_and_motion": "O 89%"}, {"frequency_cm-1": 337, "symmetry": "A″", "area_percent_of_strongest": 42, "kinetic_energy_and_motion": "O 92%"}, {"frequency_cm-1": 381, "symmetry": "A′", "area_percent_of_strongest": 19, "kinetic_energy_and_motion": "O 69%, V 28%"}, {"frequency_cm-1": 449, "symmetry": "A″", "area_percent_of_strongest": 2, "kinetic_energy_and_motion": "O 95%; turns O₂ groups"}, {"frequency_cm-1": 497, "symmetry": "A′", "area_percent_of_strongest": 100, "kinetic_energy_and_motion": "O 91%; shifts O₂ groups"}, {"frequency_cm-1": 607, "symmetry": "A″", "area_percent_of_strongest": 23, "kinetic_energy_and_motion": "O 54%, V 46%; stretches V–O"}, {"frequency_cm-1": 640, "symmetry": "A′", "area_percent_of_strongest": 17, "kinetic_energy_and_motion": "O 64%, V 35%; stretches V–O"}, {"frequency_cm-1": 688, "symmetry": "A′", "area_percent_of_strongest": 2, "kinetic_energy_and_motion": "O 92%; bends CO₃ groups"}, {"frequency_cm-1": 734, "symmetry": "A′", "area_percent_of_strongest": 3, "kinetic_energy_and_motion": "O 92%; bends CO₃ groups"}, {"frequency_cm-1": 846, "symmetry": "A″", "area_percent_of_strongest": "<1", "kinetic_energy_and_motion": "C 78%, O 22%; bends CO₃ groups"}, {"frequency_cm-1": 939, "symmetry": "A′", "area_percent_of_strongest": 51, "kinetic_energy_and_motion": "O 79%, V 20%; stretches V–O"}, {"frequency_cm-1": 939, "symmetry": "A″", "area_percent_of_strongest": 23, "kinetic_energy_and_motion": "O 98%; stretches O–O"}, {"frequency_cm-1": 965, "symmetry": "A′", "area_percent_of_strongest": 89, "kinetic_energy_and_motion": "O 96%; stretches O–O"}, {"frequency_cm-1": 1064, "symmetry": "A′", "area_percent_of_strongest": 15, "kinetic_energy_and_motion": "O 96%; stretches C–O symmetrically"}, {"frequency_cm-1": 1357, "symmetry": "A′", "area_percent_of_strongest": 7, "kinetic_energy_and_motion": "C 69%, O 31%; stretches C–O antisymmetrically"}, {"frequency_cm-1": 1580, "symmetry": "A′", "area_percent_of_strongest": 4, "kinetic_energy_and_motion": "C 72%, O 28%; stretches C–O antisymmetrically"}], "optical_modes_by_where_symmetry_allows_them": {"Raman and infrared": "21A′ + 15A″"}, "mean_electronic_permittivity": 2.55}, "ground_state": {"method": "r²SCAN", "program": "dft", "energy_above_hull_meV_per_atom": 56, "magnetic_order": "none"}, "notes_on_the_results": {"notes": ["The line at 965 cm⁻¹ is 89% as strong as the strongest, so a small error could make them change places.", "In the vibration at 497 cm⁻¹, with the largest move of an atom taken as 0.1 Å, the first-order changes of length include 0.00 to +0.10 Å for V–O (1.62 to 1.94 Å long, and changing most at 1.94), +0.04 Å for V–C (2.56 Å long) and −0.09 to +0.04 Å for K–O (2.65 to 3.05 Å long, and changing most at 2.77).", "For the three strongest lines, the sites with at least 15% of the kinetic energy are: O6 (68%) and O5 (18%) in the A′ line at 497 cm⁻¹; O5 (41%), O6 (36%) and O1 (18%) in the A′ line at 965 cm⁻¹; O4 (45%) and K2 (37%) in the A″ line at 166 cm⁻¹. An element's sites are numbered in the structure's order.", "With a least direct gap of only 2.78 eV in r²SCAN, the Raman strengths are rough, and in our test a gap of 1.2 eV gave ZnO the wrong strongest line. They grow fast as a gap narrows, so any error in the gap shows in them, and a laser of 2.33 eV that is near the real gap, or above it, gives other strengths, by resonance.", "Polar modes are given at their transverse frequencies, with only the Raman area that is scattered within about 15 cm⁻¹ of those. Their longitudinal and oblique waves scatter at other frequencies, up to 1628 cm⁻¹, and are left out of the lines, the total and the shares."]}, "run_times": {"this_property": ["r²SCAN DFPT Γ-point phonons, permittivity and Born charges with their ground state (13 atoms, 75 k-points, further k-points of its own for the field's response): 41 s on 16 vCPUs (Intel Xeon).", "r²SCAN DFPT Raman tensors and χ⁽²⁾ with their ground state (13 atoms, 4×4×4 k-mesh, further k-points of its own for the field's response): 37 s on 16 vCPUs (AMD EPYC).", "Together these used 21 vCPU-minutes."]}}